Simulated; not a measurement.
{"formula": "Sb2Se3", "space_group": "Fdd2", "property": "quasiparticle band gap", "method": {"name": "G₀W₀ from HSE06, without phonons or spin–orbit coupling, but for the values that name the coupling", "program": "dft", "known_error": "In our tests on six crystals whose gaps in r²SCAN are too narrow to start from, G₀W₀ from HSE06 without spin–orbit coupling was 0.1 to 0.5 eV wider than the measured gap."}, "notes": ["For the gap with spin–orbit coupling, each band edge is moved as the coupling moves it in r²SCAN.", "The DFT code gives the quasiparticle levels, and our own scripts extrapolate them in plane waves and k-points and interpolate them onto a denser mesh of k-points.", "Coordinates of k are in the reciprocal axes of the conventional cell.", "The remaining notes are on the crystal's structure and ground state.", "The ground state's two gaps alone don't show whether spin–orbit coupling has inverted the bands."], "caution": "The crystal's structure or ground state is in some doubt; see the notes after the results.", "values": {"band_gap_eV": 0.62, "gap_type": "direct", "valence_top_at": "near k = (0, 0.87, 0)", "conduction_bottom_at": "near k = (0, 0.87, 0)", "least_direct_gap_eV": 0.62, "numerical_error_eV": 0.06, "quasiparticle_weight_at_valence_top": 0.76, "quasiparticle_weight_at_conduction_bottom": 0.77, "gap_between_the_same_states_in_HSE06_eV": 0.5, "band_gap_with_spin_orbit_eV": 0.49, "least_direct_gap_with_spin_orbit_eV": 0.49}, "measured": ["Measured on Sb2Se3 (orthorhombic, Pnma): band gap 1.2 eV.", "Measured on Sb2Se3 (phase not stated): band gap 1.2 eV (direct, approximate value).", "Measured on Sb2Se3 (phase not stated): smallest direct gap 1.17 eV (polycrystal, stoichiometric)."], "structure": {"cell": {"a": 12.58, "b": 13.102, "c": 6.902}, "sites": [["Sb", "16b", 0.1213, 0.1967, 0], ["Se", "8a", 0, 0, 0.0743], ["Se", "16b", 0.0502, 0.1352, 0.6148]], "relaxed_in": "r²SCAN+rVV10", "starting_structure": "a calculated one from the Alexandria database"}, "ground_state": {"method": "r²SCAN+rVV10", "program": "dft", "energy_above_hull_meV_per_atom": 107, "band_gap_eV": 0.3, "band_gap_with_spin_orbit_eV": 0.17, "magnetic_order": "none"}, "notes_on_the_results": {"notes": ["On 24 k-points, with the screening and the empty bands cut off at 100 eV, G₀W₀'s gap is an unconverged 0.53 eV. Extrapolating the mesh, from 8 and 24 points, changes that by −0.02 eV. Extrapolating the basis, by runs with harder PAW files and cutoffs of up to 260 eV on a coarser mesh, and by a remainder that is fitted to higher cutoffs in small cells, changes it by +0.11 eV. An edge lies between the mesh's points, where the correction is interpolated. The numerical error is about ±0.06 eV, mostly from the basis.", "With the coupling, r²SCAN's least direct gap is 0.19 eV. Its bands are taken not to be inverted, since the states on the gap's two sides don't exchange their weights on the elements.", "The remaining notes are on the crystal's structure and ground state.", "The crystal lies 107 meV per atom above another structure of this formula, a measured one (COD 1537807) in space group Pnma, whose strongest bonds, judged by their lengths, form chains."]}, "run_times": {"this_property": ["G₀W₀@HSE06 quasiparticle energies with their ground state, 2 runs (10 atoms, 724 bands, 100 eV screening cutoff): 33 s (3 k-points) and 69 s (2×2×2 k-mesh) on 4 vCPUs (AMD EPYC).", "G₀W₀@HSE06 quasiparticle energies with their ground state, 4 runs (10 atoms): from 33 s (3 k-points, 785 bands, 105 eV screening cutoff) to 1.9 min (3 k-points, 2,797 bands, 260 eV screening cutoff) on 16 vCPUs (AMD EPYC), summing to 4.2 min.", "r²SCAN+rVV10 single point with band energies, 2 runs (10 atoms, 96 k-points, bands at 5 k-points): 15 to 18 s each on 4 vCPUs (AMD EPYC).", "r²SCAN single point, 2 runs (10 atoms): 10 s (32 k-points) and 27 s (160 k-points) on 4 vCPUs (AMD EPYC).", "r²SCAN single point with band energies, 2 runs (10 atoms, 96 k-points): 14 s (bands at 67 k-points) and 24 s (bands at 96 k-points) on 16 vCPUs (AMD EPYC).", "r²SCAN single point with band energies, 3 runs (10 atoms, 96 k-points): from 28 s (bands at 29 k-points) to 34 s (bands at 51 k-points) on 4 vCPUs (AMD EPYC), summing to 91 s.", "r²SCAN+SOC single point with band energies, 2 runs (10 atoms, 4×4×4 k-mesh): 16 s (bands at 7 k-points) and 23 s (with a search for the band edges over many further k-points) on 16 vCPUs (AMD EPYC).", "r²SCAN single point with band energies, 2 runs (10 atoms): 15 s (4×4×4 k-mesh, bands at 7 k-points) and 16 s (96 k-points, bands at 5 k-points) on 4 vCPUs (AMD EPYC).", "Together these used 1.8 vCPU-hours."]}}